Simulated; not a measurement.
{"series": "Core levels after adsorption of HfCl4 on hydroxylated Al₂O₃", "what_changes": "its form and face", "about": "These values are gathered from the members' own records, and the series may have further members that aren't given here. A pair of members is compared in the methods that have both. The methods disagree on it if two put it in opposite orders, each by more than any stated margin, and it's otherwise too close to tell if one is within that margin. Signs are counted likewise. A percentage is null where the mean size is within the margin. Agreement between methods doesn't show that they're right.", "quantities": [{"quantity": "Hf 4f7/2 binding energy from the clean face's vacuum level, in eV", "methods_and_checks": ["Plane-wave PAW DFT in VASP 6.6.1, as the difference of total energies with and without a core hole, corrected on a surface for the hole's periodic images. Each functional takes the same structure, which r²SCAN+rVV10 in our DFT code relaxed, mostly from a learned potential's proposal. Each element's binding energies are tied to one measured line, so the functionals' agreement on their size shows little, and it's their changes between members that test them. The runs have a frozen core, and on our test molecules r²SCAN's 2p shifts of Al, Si, P and S were on average 6 to 7% larger than all-electron PySCF's, by up to 0.6 eV, and some metals' were off by as large a share or more. A small shift whose initial- and final-state parts nearly cancel can be off by a larger one. A member with unlike atoms of an element gives the sort that its note names. Unless the quantity names an element, that atom can be of another element from one member to the next, as the one that binds comes first. Outside metals each face has its own zero, its vacuum level, so a change of binding energy between faces includes that of their potentials, and spectra wouldn't show it as it stands. Members can differ in their site and coverage, and their own records have the known errors."], "members": [{"member": "hydroxylated α-Al₂O₃(0001), with 15.3 bridging OH per nm²", "note": "4f7/2 of Hf in HfCl4, bonded to 4 Cl, and to 3 O of the surface; its sort is unchecked against measurements", "r²SCAN": 21.34, "HSE06": 21.33, "PBEsol": 20.92}, {"member": "hydroxylated α-Al₂O₃(1-102), with 4.1 terminal OH and 4.1 bridging OH per nm²", "note": "4f7/2 of Hf in HfCl4, bonded to 4 Cl, and to 3 O of the surface; its own record has a doubt; its sort is unchecked against measurements", "r²SCAN": 22.07, "HSE06": 22.07, "PBEsol": 21.6}, {"member": "amorphous Al₂O₃ with 7.2 OH per nm²", "note": "4f7/2 of Hf in HfCl4, bonded to 4 Cl, and to 3 O of the surface; its sort is unchecked against measurements", "r²SCAN": 22.39, "HSE06": 22.4, "PBEsol": 21.94}], "agreement": {"margin": 0.1, "all methods": {"on_each_member's_sign": {"agree": 3, "disagree": 0}, "on_each_pair's_order": {"agree": 3, "disagree": 0}}, "HSE06 against r²SCAN": {"on_each_member's_sign": {"agree": 3, "disagree": 0}, "on_each_pair's_order": {"agree": 3, "disagree": 0}, "mean_difference": 0.0, "mean_absolute_difference_as_percent_of_the_mean_size": 0.0, "mean_absolute_difference_in_changes_between_members_as_percent_of_their_mean_size": 1.9}, "PBEsol against r²SCAN": {"on_each_member's_sign": {"agree": 3, "disagree": 0}, "on_each_pair's_order": {"agree": 3, "disagree": 0}, "mean_difference": -0.447, "mean_absolute_difference_as_percent_of_the_mean_size": 2.0, "mean_absolute_difference_in_changes_between_members_as_percent_of_their_mean_size": 4.8}}}, {"quantity": "shift from free HfCl4's Hf bonded to 4 Cl, in eV", "methods_and_checks": ["Plane-wave PAW DFT in VASP 6.6.1, as the difference of total energies with and without a core hole, corrected on a surface for the hole's periodic images. Each functional takes the same structure, which r²SCAN+rVV10 in our DFT code relaxed, mostly from a learned potential's proposal. Each element's binding energies are tied to one measured line, so the functionals' agreement on their size shows little, and it's their changes between members that test them. The runs have a frozen core, and on our test molecules r²SCAN's 2p shifts of Al, Si, P and S were on average 6 to 7% larger than all-electron PySCF's, by up to 0.6 eV, and some metals' were off by as large a share or more. A small shift whose initial- and final-state parts nearly cancel can be off by a larger one. A member with unlike atoms of an element gives the sort that its note names. Unless the quantity names an element, that atom can be of another element from one member to the next, as the one that binds comes first. Outside metals each face has its own zero, its vacuum level, so a change of binding energy between faces includes that of their potentials, and spectra wouldn't show it as it stands. Members can differ in their site and coverage, and their own records have the known errors."], "members": [{"member": "hydroxylated α-Al₂O₃(0001), with 15.3 bridging OH per nm²", "note": "4f7/2 of Hf in HfCl4, bonded to 4 Cl, and to 3 O of the surface; counted from free HfCl4's Hf bonded to 4 Cl; its sort is unchecked against measurements", "r²SCAN": -2.92, "HSE06": -2.94, "PBEsol": -2.97}, {"member": "hydroxylated α-Al₂O₃(1-102), with 4.1 terminal OH and 4.1 bridging OH per nm²", "note": "4f7/2 of Hf in HfCl4, bonded to 4 Cl, and to 3 O of the surface; counted from free HfCl4's Hf bonded to 4 Cl; its own record has a doubt; its sort is unchecked against measurements", "r²SCAN": -2.2, "HSE06": -2.2, "PBEsol": -2.28}, {"member": "amorphous Al₂O₃ with 7.2 OH per nm²", "note": "4f7/2 of Hf in HfCl4, bonded to 4 Cl, and to 3 O of the surface; counted from free HfCl4's Hf bonded to 4 Cl; its sort is unchecked against measurements", "r²SCAN": -1.88, "HSE06": -1.87, "PBEsol": -1.95}], "agreement": {"margin": 0.1, "all methods": {"on_each_member's_sign": {"agree": 3, "disagree": 0}, "on_each_pair's_order": {"agree": 3, "disagree": 0}}, "HSE06 against r²SCAN": {"on_each_member's_sign": {"agree": 3, "disagree": 0}, "on_each_pair's_order": {"agree": 3, "disagree": 0}, "mean_difference": -0.00333, "mean_absolute_difference_as_percent_of_the_mean_size": 0.4, "mean_absolute_difference_in_changes_between_members_as_percent_of_their_mean_size": 2.9}, "PBEsol against r²SCAN": {"on_each_member's_sign": {"agree": 3, "disagree": 0}, "on_each_pair's_order": {"agree": 3, "disagree": 0}, "mean_difference": -0.0667, "mean_absolute_difference_as_percent_of_the_mean_size": 2.9, "mean_absolute_difference_in_changes_between_members_as_percent_of_their_mean_size": 2.9}}}, {"quantity": "Cl 2p3/2 binding energy from the clean face's vacuum level, in eV", "methods_and_checks": ["Plane-wave PAW DFT in VASP 6.6.1, as the difference of total energies with and without a core hole, corrected on a surface for the hole's periodic images. Each functional takes the same structure, which r²SCAN+rVV10 in our DFT code relaxed, mostly from a learned potential's proposal. Each element's binding energies are tied to one measured line, so the functionals' agreement on their size shows little, and it's their changes between members that test them. The runs have a frozen core, and on our test molecules r²SCAN's 2p shifts of Al, Si, P and S were on average 6 to 7% larger than all-electron PySCF's, by up to 0.6 eV, and some metals' were off by as large a share or more. A small shift whose initial- and final-state parts nearly cancel can be off by a larger one. A member with unlike atoms of an element gives the sort that its note names. Unless the quantity names an element, that atom can be of another element from one member to the next, as the one that binds comes first. Outside metals each face has its own zero, its vacuum level, so a change of binding energy between faces includes that of their potentials, and spectra wouldn't show it as it stands. Members can differ in their site and coverage, and their own records have the known errors."], "members": [{"member": "hydroxylated α-Al₂O₃(0001), with 15.3 bridging OH per nm²", "note": "2p3/2 of Cl in HfCl4, bonded to Hf; its sort is unchecked against measurements", "r²SCAN": 202.12, "HSE06": 202.09, "PBEsol": 202.2}, {"member": "hydroxylated α-Al₂O₃(1-102), with 4.1 terminal OH and 4.1 bridging OH per nm²", "note": "2p3/2 of Cl in HfCl4, bonded to Hf, and to Al of the surface; its own record has a doubt; its sort is unchecked against measurements", "r²SCAN": 203.64, "HSE06": 203.64, "PBEsol": 203.65}, {"member": "amorphous Al₂O₃ with 7.2 OH per nm²", "note": "2p3/2 of Cl in HfCl4, bonded to Hf, and to Al of the surface; its sort is unchecked against measurements", "r²SCAN": 203.75, "HSE06": 203.76, "PBEsol": 203.75}], "agreement": {"margin": 0.1, "all methods": {"on_each_member's_sign": {"agree": 3, "disagree": 0}, "on_each_pair's_order": {"agree": 2, "disagree": 0, "too_close_to_tell": 1}}, "HSE06 against r²SCAN": {"on_each_member's_sign": {"agree": 3, "disagree": 0}, "on_each_pair's_order": {"agree": 3, "disagree": 0}, "mean_difference": -0.00667, "mean_absolute_difference_as_percent_of_the_mean_size": 0.0, "mean_absolute_difference_in_changes_between_members_as_percent_of_their_mean_size": 2.5}, "PBEsol against r²SCAN": {"on_each_member's_sign": {"agree": 3, "disagree": 0}, "on_each_pair's_order": {"agree": 2, "disagree": 0, "too_close_to_tell": 1}, "mean_difference": 0.03, "mean_absolute_difference_as_percent_of_the_mean_size": 0.0, "mean_absolute_difference_in_changes_between_members_as_percent_of_their_mean_size": 4.9}}}, {"quantity": "shift from free HfCl4's Cl bonded to Hf, in eV", "methods_and_checks": ["Plane-wave PAW DFT in VASP 6.6.1, as the difference of total energies with and without a core hole, corrected on a surface for the hole's periodic images. Each functional takes the same structure, which r²SCAN+rVV10 in our DFT code relaxed, mostly from a learned potential's proposal. Each element's binding energies are tied to one measured line, so the functionals' agreement on their size shows little, and it's their changes between members that test them. The runs have a frozen core, and on our test molecules r²SCAN's 2p shifts of Al, Si, P and S were on average 6 to 7% larger than all-electron PySCF's, by up to 0.6 eV, and some metals' were off by as large a share or more. A small shift whose initial- and final-state parts nearly cancel can be off by a larger one. A member with unlike atoms of an element gives the sort that its note names. Unless the quantity names an element, that atom can be of another element from one member to the next, as the one that binds comes first. Outside metals each face has its own zero, its vacuum level, so a change of binding energy between faces includes that of their potentials, and spectra wouldn't show it as it stands. Members can differ in their site and coverage, and their own records have the known errors."], "members": [{"member": "hydroxylated α-Al₂O₃(0001), with 15.3 bridging OH per nm²", "note": "2p3/2 of Cl in HfCl4, bonded to Hf; counted from free HfCl4's Cl bonded to Hf; its sort is unchecked against measurements", "r²SCAN": -4.01, "HSE06": -4.06, "PBEsol": -3.94}, {"member": "hydroxylated α-Al₂O₃(1-102), with 4.1 terminal OH and 4.1 bridging OH per nm²", "note": "2p3/2 of Cl in HfCl4, bonded to Hf, and to Al of the surface; counted from free HfCl4's Cl bonded to Hf; its own record has a doubt; its sort is unchecked against measurements", "r²SCAN": -2.49, "HSE06": -2.51, "PBEsol": -2.49}, {"member": "amorphous Al₂O₃ with 7.2 OH per nm²", "note": "2p3/2 of Cl in HfCl4, bonded to Hf, and to Al of the surface; counted from free HfCl4's Cl bonded to Hf; its sort is unchecked against measurements", "r²SCAN": -2.38, "HSE06": -2.39, "PBEsol": -2.39}], "agreement": {"margin": 0.1, "all methods": {"on_each_member's_sign": {"agree": 3, "disagree": 0}, "on_each_pair's_order": {"agree": 2, "disagree": 0, "too_close_to_tell": 1}}, "HSE06 against r²SCAN": {"on_each_member's_sign": {"agree": 3, "disagree": 0}, "on_each_pair's_order": {"agree": 3, "disagree": 0}, "mean_difference": -0.0267, "mean_absolute_difference_as_percent_of_the_mean_size": 0.9, "mean_absolute_difference_in_changes_between_members_as_percent_of_their_mean_size": 2.5}, "PBEsol against r²SCAN": {"on_each_member's_sign": {"agree": 3, "disagree": 0}, "on_each_pair's_order": {"agree": 2, "disagree": 0, "too_close_to_tell": 1}, "mean_difference": 0.02, "mean_absolute_difference_as_percent_of_the_mean_size": 0.9, "mean_absolute_difference_in_changes_between_members_as_percent_of_their_mean_size": 4.9}}}, {"quantity": "shift from the substrate's own line, of a surface atom that the species has changed, in eV", "methods_and_checks": ["Plane-wave PAW DFT in VASP 6.6.1, as the difference of total energies with and without a core hole, corrected on a surface for the hole's periodic images. Each functional takes the same structure, which r²SCAN+rVV10 in our DFT code relaxed, mostly from a learned potential's proposal. Each element's binding energies are tied to one measured line, so the functionals' agreement on their size shows little, and it's their changes between members that test them. The runs have a frozen core, and on our test molecules r²SCAN's 2p shifts of Al, Si, P and S were on average 6 to 7% larger than all-electron PySCF's, by up to 0.6 eV, and some metals' were off by as large a share or more. A small shift whose initial- and final-state parts nearly cancel can be off by a larger one. A member with unlike atoms of an element gives the sort that its note names. Unless the quantity names an element, that atom can be of another element from one member to the next, as the one that binds comes first. Outside metals each face has its own zero, its vacuum level, so a change of binding energy between faces includes that of their potentials, and spectra wouldn't show it as it stands. Members can differ in their site and coverage, and their own records have the known errors."], "members": [{"member": "hydroxylated α-Al₂O₃(0001), with 15.3 bridging OH per nm²", "note": "1s of surface O bonded to H and 2 Al, and to Hf of the species; its sort is unchecked against measurements", "r²SCAN": 1.91, "HSE06": 1.95, "PBEsol": 1.78}, {"member": "hydroxylated α-Al₂O₃(1-102), with 4.1 terminal OH and 4.1 bridging OH per nm²", "note": "2p3/2 of surface Al bonded to 5 O, and to Cl of the species; its own record has a doubt; its sort is unchecked against measurements", "r²SCAN": 0.07, "HSE06": 0.09, "PBEsol": 0.06}, {"member": "amorphous Al₂O₃ with 7.2 OH per nm²", "note": "1s of surface O bonded to 3 Al, and to Hf of the species; its sort is unchecked against measurements", "r²SCAN": -0.06, "HSE06": -0.03, "PBEsol": 0.0}], "agreement": {"margin": 0.1, "all methods": {"on_each_member's_sign": {"agree": 1, "disagree": 0, "too_close_to_tell": 2}, "on_each_pair's_order": {"agree": 2, "disagree": 0, "too_close_to_tell": 1}}, "HSE06 against r²SCAN": {"on_each_member's_sign": {"agree": 1, "disagree": 0, "too_close_to_tell": 2}, "on_each_pair's_order": {"agree": 3, "disagree": 0}, "mean_difference": 0.03, "mean_absolute_difference_as_percent_of_the_mean_size": 4.4, "mean_absolute_difference_in_changes_between_members_as_percent_of_their_mean_size": 1.0}, "PBEsol against r²SCAN": {"on_each_member's_sign": {"agree": 1, "disagree": 0, "too_close_to_tell": 2}, "on_each_pair's_order": {"agree": 2, "disagree": 0, "too_close_to_tell": 1}, "mean_difference": -0.0267, "mean_absolute_difference_as_percent_of_the_mean_size": 9.8, "mean_absolute_difference_in_changes_between_members_as_percent_of_their_mean_size": 9.6}}}]}